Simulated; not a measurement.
{"formula": "TaSe4", "space_group": "P4/mcc", "property": "Raman spectrum", "method": {"name": "harmonic modes at Γ, from force constants by perturbation theory in r²SCAN", "program": "The DFT code, with our own scripts for the modes and their symmetries", "known_error": "In our tests on 8 metals, half of 23 measured Raman lines were met within 2.1%, but three were 13 to 15% off."}, "notes": ["Only a few kinds of bond are examined in naming a mode's motion, so it may also stretch others.", "The lines' areas aren't calculated.", "The k-points can move a metal's low modes far: in our tests a denser mesh raised one by half in one metal, and made a large imaginary one real in another.", "The values leave out spin–orbit coupling."], "caution": "Some of these results are doubtful; see the notes after them.", "values": {"lines_allowed_by_symmetry": 9, "strongest_line_cm-1": null, "strongest_line_percent_of_area": null, "strongest_line_efficiency_1e-9_per_cm_per_sr": null, "total_efficiency_1e-9_per_cm_per_sr": null, "lines": [{"frequency_cm-1": 111, "symmetry": "Eg", "kinetic_energy_and_motion": "Ta 64%, Se 36%"}, {"frequency_cm-1": 132, "symmetry": "B1g", "kinetic_energy_and_motion": "Se 100%; stretches Ta–Se"}, {"frequency_cm-1": 138, "symmetry": "B2g", "kinetic_energy_and_motion": "Se 100%; stretches Ta–Se"}, {"frequency_cm-1": 165, "symmetry": "Eg", "kinetic_energy_and_motion": "Se 95%"}, {"frequency_cm-1": 185, "symmetry": "A1g", "kinetic_energy_and_motion": "Se 100%; stretches Se–Se"}, {"frequency_cm-1": 198, "symmetry": "A1g", "kinetic_energy_and_motion": "Se 100%; stretches Se–Se and Ta–Se"}, {"frequency_cm-1": 207, "symmetry": "Eg", "kinetic_energy_and_motion": "Se 69%, Ta 31%; stretches Ta–Se"}, {"frequency_cm-1": 214, "symmetry": "B2g", "kinetic_energy_and_motion": "Se 100%; stretches Se–Se"}, {"frequency_cm-1": 216, "symmetry": "B1g", "kinetic_energy_and_motion": "Se 100%; stretches Se–Se"}], "optical_modes_by_where_symmetry_allows_them": {"Raman": "2A1g + 2B1g + 2B2g + 3Eg", "infrared": "A2u + 4Eu", "neither Raman nor infrared": "A1u + 3A2g + B1u + B2u"}}, "structure": {"cell": {"a": 5.968, "c": 6.433}, "sites": [["Ta", "2a", 0, 0, 0.25], ["Se", "8m", 0.1338, 0.3333, 0]], "relaxed_in": "r²SCAN", "starting_structure": "a calculated one, made by putting other elements into a structure from the Materials Project or the Crystallography Open Database and relaxing it with the learned potential PET-OMat"}, "ground_state": {"method": "r²SCAN", "program": "dft", "energy_above_hull_meV_per_atom": 46, "magnetic_order": "none"}, "notes_on_the_results": {"notes": ["In r²SCAN the crystal has no gap, so any laser would be in resonance.", "Its harmonic spectrum, by frozen waves, has a mode of 49i cm⁻¹ at A, so the crystal may distort at 0 K, and all of this is for the undistorted structure."]}, "run_times": {"this_property": ["r²SCAN DFPT Γ-point phonons with their ground state (10 atoms, 360 k-points): 7.8 min on 16 vCPUs (AMD EPYC)."]}}